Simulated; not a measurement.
{"molecule": "BMe3(NMe3)", "what": "How trimethyl(trimethylamine)boron ionises, takes up an electron and breaks into ions, in the gas", "formula": "C6H18BN", "ligands": {"Me": "methyl", "NMe3": "trimethylamine"}, "about": "Each species is calculated as one molecule in vacuum, in its lowest form found. Molecules are chosen to fill series, and some have never been made.", "series": ["The ions of MMe3(NMe3), in the gas", "The ions of B(NMe3)X3, in the gas", "The ions of BMe3L (L neutral), in the gas", "The ions of BMeₙ(NMe3), in the gas", "Ions by the loss of Me from MMe3(NMe3), in the gas", "Ions by the loss of X from B(NMe3)X3, in the gas", "Ions by the loss of Me from BMe3L (L neutral), in the gas", "Ions by the loss of Me from BMeₙ(NMe3), in the gas", "Ions by the loss of NMe3 from MMe3(NMe3), in the gas", "Ions by the loss of NMe3 from B(NMe3)X3, in the gas", "Ions by the loss of L from BMe3L (L neutral), in the gas", "Ions by the loss of NMe3 from BMeₙ(NMe3), in the gas"], "method": {"program": "PySCF 2.15.1, with density fitting. Our own code converges most of its orbitals, by direct minimisation, moves the atoms, and does some of its sums in a faster order.", "structures": "Relaxed in ωB97X-D3(BJ) and def2-TZVP (def2-SVP on C and H past 12 atoms), with core potentials beyond Kr, and with diffuse s and p functions for an anion. Differences of its forces gave the harmonic vibrations. Hirshfeld's charges and spins rest on spherical, spin-restricted Hartree–Fock atoms in their ground configurations, with fractional fillings.", "search": "A neutral's shapes, conformers and spins were searched with the learned potential OrbMol-v2, and then with DFT. Each ion was relaxed in its likely spins, first in def2-SVP, from the neutral's structure, from forms that the potential proposed and, with up to 8 atoms, from stretched and bent ones. It's the lowest form that any start reached, even if its bonds changed. Other isomers weren't searched for, and may lie lower.", "energies": "Differences of single points on those structures, with all electrons and scalar relativity (X2C), in x2c-TZVPPall with diffuse s, p and d functions (on H, x2c-TZVPall with a diffuse s). Each electronic state is the lowest found in ωB97X-D3(BJ), and the other methods start from it. Open shells are unrestricted, and so is a singlet where that was found to lower it. The main method is ωB97M-V, whose VV10 term is added after convergence, and B2GP-PLYP is a double hybrid. Each species has the spin that is lowest in ωB97M-V, unless all three other functionals put another lower. PBE0, and r²SCAN more so, tend to spread a hole or an extra electron too widely, which makes such ions too stable. An anion counts only if it holds its electron, in ωB97M-V and at its own structure, since the energy of one that doesn't depends on the basis.", "CCSD(T)": "On BHandHLYP's determinant of the same state, in x2c-QZVPPall with diffuse s to f functions (on H, x2c-TZVPPall with diffuse s and p). The empty orbitals are cut to the natural ones with fillings over about 10⁻⁴, and MP2 adds the rest. The valence is correlated, with the outer core of groups 1 to 12 and the filled d shell of groups 13 and 14. It isn't extrapolated to a complete basis.", "shared_terms": "Every method's value includes the same spin–orbit shift, from two-component X2C with Boettger's screening, in a split-valence basis, with 30% exact and 70% non-collinear Slater exchange, whose spin part is scaled where a transition metal's spin would otherwise change. In tests that scaling itself lowered a state by up to 0.14 eV (2% of an ionisation energy), and which states had it isn't recorded. The shift can also miss much of a degenerate level's lowering, which matters most in small radicals of heavy metals. Adiabatic values and thresholds are for 0 K, with the same unscaled zero-point energies. Vertical ones have none. An affinity is positive where the anion lies below the neutral.", "neutrals_whose_search_was_refined_in_PBE0-D3(BJ)_in_dft": ["BMe3(NMe3)", "CH3", "BMe3", "NMe3"]}, "checks_against_measurements": ["On 58 measured vertical ionisation energies of main-group molecules (all closed-shell, and mostly halides, hydrides and organics), ωB97M-V is off by a mean of 0.14 eV (1.3%), which passes the limit of 3% that was set beforehand, as do its trends. It had no case like this one, so this counts as unchecked.", "On 34 measured adiabatic ionisation energies of main-group molecules (mostly small hydrides, halides and alkyls, and none of Ga, In, Sn or Zn), ωB97M-V is off by a mean of 0.16 eV (1.6%), which passes the limit of 3% that was set beforehand, as do its trends. It had no case like this one, so this counts as unchecked.", "On 16 measured thresholds of dissociative ionisation (of halomethanes, three hydrides and three carbonyls), ωB97M-V is off by a mean of 0.25 eV (2.1%), which passes the limit of 3% that was set beforehand, as do its trends. It had no case like this one, so this counts as unchecked.", "Vertical affinities and the other thresholds have no check of their own."], "check_of_the_search": "120 of these molecules, of up to 25 atoms, were drawn at random and calculated again from other starts, with twice the search. Of 63 main-group ones, 59 kept their ionisation energies and adiabatic affinity within 0.05 eV (about 0.5% of an ionisation energy), and in 1 a value changed by over 0.2 eV or only one search found the ion. Of 57 with a transition metal, 54 kept their ionisation energies and adiabatic affinity within 0.05 eV (about 0.5% of an ionisation energy), and in none a value changed by over 0.2 eV or only one search found the ion.", "check_in_a_second_code": "Psi4 1.11 repeated ωB97M-V's single points for 56 small molecules drawn at random, from its own first guess and with no search for the electronic state. Of 99 adiabatic ionisation energies and affinities, 88 agree within 0.02 eV (about 0.2% of an ionisation energy, or 1% of an affinity), and 9 differ by over 0.1 eV. In 8 of those Psi4's total energies are the higher, as they would be if it stopped in a higher state. The median difference is 0.3 meV. ", "ionisation": {"vertical_ionisation_energy": {"eV": {"ωB97M-V": 9.36, "PBE0-D3(BJ)": 9.11, "r²SCAN-D4": 8.95, "B2GP-PLYP-D3(BJ)": 9.34, "CCSD(T)": 9.49}, "agreement": "They agree on its sign, and span 0.54 eV (6% of ωB97M-V's).", "of_which_eV": {"spin–orbit": 0.0}}, "adiabatic_ionisation_energy": {"eV": {"ωB97M-V": 8.13, "PBE0-D3(BJ)": 8.0, "r²SCAN-D4": 7.88, "B2GP-PLYP-D3(BJ)": 8.06, "CCSD(T)": 8.21}, "agreement": "They agree on its sign, and span 0.33 eV (4% of ωB97M-V's).", "of_which_eV": {"zero-point": -0.06, "spin–orbit": 0.0}}, "the_ion's_relaxation_from_the_neutral's_structure_in_ωB97M-V_eV": -1.17, "the_orbital_that_is_emptied_in_ωB97M-V": {"percent_on": {"C 2p": 63, "B 2p": 18, "H 1s": 13, "C 2s": 4}, "rms_radius_Å": 1.8, "without_that_electron_it_is_a": "doublet"}}, "attachment": {"notes": ["At the neutral's structure, BMe3(NMe3)⁻ isn't bound in these calculations, so no vertical affinity is given.", "No form of BMe3(NMe3)⁻ was found that holds its electron and lies less than 1 eV above BMe3(NMe3), in ωB97X-D3(BJ) and without zero-point energy.", "With its dipole of 4.5 D in ωB97M-V, the neutral may hold an electron very weakly at its own structure, farther out than these bases reach."]}, "breaking": {"a_threshold_is": "The least energy that an electron has to bring, for two parts at rest in their lowest forms. An ion can appear later than that, since no barrier or rate of breaking is calculated, and attachment happens only at the molecule's resonances, which aren't calculated either. A negative threshold means that the step gives out energy. To break a bond into neutrals or an ion pair, an electron usually has to excite the molecule first, which can take several eV more than the energy given. Only the breaks that are listed were calculated, and another, such as one within a ligand or the loss of H2 or HX, may need less.", "breaks": [{"parts": [{"species": "BMe2(NMe3)", "name": "dimethyl(trimethylamine)boron", "spins": {"BMe2(NMe3)": "doublet", "BMe2(NMe3)⁺": "singlet"}, "in_ωB97M-V_eV": {"adiabatic ionisation energy": 4.07}, "notes": ["No form of BMe2(NMe3)⁻ was found that holds its electron and lies less than 1 eV above BMe2(NMe3), in ωB97X-D3(BJ) and without zero-point energy."]}, {"species": "CH3", "name": "methyl radical", "spins": {"CH3": "doublet", "CH3⁺": "singlet", "CH3⁻": "singlet"}, "in_ωB97M-V_eV": {"adiabatic ionisation energy": 9.74, "adiabatic electron affinity": 0.05}}], "thresholds": [{"bond dissociation energy at 0 K": "BMe3(NMe3) → BMe2(NMe3) + CH3", "eV": {"ωB97M-V": 4.14, "PBE0-D3(BJ)": 3.86, "r²SCAN-D4": 3.65, "B2GP-PLYP-D3(BJ)": 3.95, "CCSD(T)": 4.05}, "agreement": "They agree on its sign, and span 0.49 eV (12% of ωB97M-V's).", "of_which_eV": {"zero-point": -0.27, "spin–orbit": 0.0}}, {"dissociative ionisation": "e⁻ + BMe3(NMe3) → BMe2(NMe3)⁺ + CH3 + 2 e⁻", "eV": {"ωB97M-V": 8.21, "PBE0-D3(BJ)": 8.13, "r²SCAN-D4": 8.0, "B2GP-PLYP-D3(BJ)": 8.08, "CCSD(T)": 8.27}, "agreement": "They agree on its sign, and span 0.27 eV (3% of ωB97M-V's).", "of_which_eV": {"zero-point": -0.23, "spin–orbit": 0.0}, "dissociation_energy_of_BMe3(NMe3)⁺_into_these_in_ωB97M-V_eV": 0.08}, {"dissociative ionisation": "e⁻ + BMe3(NMe3) → BMe2(NMe3) + CH3⁺ + 2 e⁻", "eV": {"ωB97M-V": 13.88, "PBE0-D3(BJ)": 13.86, "r²SCAN-D4": 13.8, "B2GP-PLYP-D3(BJ)": 13.73, "CCSD(T)": 13.85}, "agreement": "They agree on its sign, and span 0.15 eV (1% of ωB97M-V's).", "of_which_eV": {"zero-point": -0.23, "spin–orbit": 0.0}, "dissociation_energy_of_BMe3(NMe3)⁺_into_these_in_ωB97M-V_eV": 5.74}, {"dissociative attachment": "e⁻ + BMe3(NMe3) → BMe2(NMe3) + CH3⁻", "eV": {"ωB97M-V": 4.09, "PBE0-D3(BJ)": 3.94, "r²SCAN-D4": 3.78, "B2GP-PLYP-D3(BJ)": 4.0, "CCSD(T)": 3.99}, "agreement": "They agree on its sign, and span 0.31 eV (8% of ωB97M-V's).", "of_which_eV": {"zero-point": -0.3, "spin–orbit": 0.0}}, {"ion pair": "e⁻ + BMe3(NMe3) → BMe2(NMe3)⁺ + CH3⁻ + e⁻", "eV": {"ωB97M-V": 8.16, "PBE0-D3(BJ)": 8.21, "r²SCAN-D4": 8.13, "B2GP-PLYP-D3(BJ)": 8.13, "CCSD(T)": 8.22}, "agreement": "They agree on its sign, and span 0.09 eV (1% of ωB97M-V's).", "of_which_eV": {"zero-point": -0.26, "spin–orbit": 0.0}}]}, {"parts": [{"species": "BMe3", "name": "trimethylborane", "spins": {"BMe3": "singlet", "BMe3⁺": "doublet"}, "in_ωB97M-V_eV": {"adiabatic ionisation energy": 9.79}, "notes": ["No form of BMe3⁻ was found that holds its electron and lies less than 1 eV above BMe3, in ωB97X-D3(BJ) and without zero-point energy."]}, {"species": "NMe3", "name": "trimethylamine", "spins": {"NMe3": "singlet", "NMe3⁺": "doublet"}, "in_ωB97M-V_eV": {"adiabatic ionisation energy": 7.72}, "notes": ["No form of NMe3⁻ was found that holds its electron and lies less than 1 eV above NMe3, in ωB97X-D3(BJ) and without zero-point energy."]}], "thresholds": [{"bond dissociation energy at 0 K": "BMe3(NMe3) → BMe3 + NMe3", "eV": {"ωB97M-V": 0.66, "PBE0-D3(BJ)": 0.62, "r²SCAN-D4": 0.6, "B2GP-PLYP-D3(BJ)": 0.63, "CCSD(T)": 0.77}, "agreement": "They agree on its sign, and span 0.17 eV (26% of ωB97M-V's).", "of_which_eV": {"zero-point": -0.21, "spin–orbit": 0.0}}, {"dissociative ionisation": "e⁻ + BMe3(NMe3) → BMe3⁺ + NMe3 + 2 e⁻", "eV": {"ωB97M-V": 10.45, "PBE0-D3(BJ)": 10.22, "r²SCAN-D4": 10.07, "B2GP-PLYP-D3(BJ)": 10.43, "CCSD(T)": 10.73}, "agreement": "They agree on its sign, and span 0.66 eV (6% of ωB97M-V's).", "of_which_eV": {"zero-point": -0.3, "spin–orbit": 0.0}, "dissociation_energy_of_BMe3(NMe3)⁺_into_these_in_ωB97M-V_eV": 2.31}, {"dissociative ionisation": "e⁻ + BMe3(NMe3) → BMe3 + NMe3⁺ + 2 e⁻", "eV": {"ωB97M-V": 8.38, "PBE0-D3(BJ)": 8.18, "r²SCAN-D4": 8.06, "B2GP-PLYP-D3(BJ)": 8.34, "CCSD(T)": 8.59}, "agreement": "They agree on its sign, and span 0.53 eV (6% of ωB97M-V's).", "of_which_eV": {"zero-point": -0.26, "spin–orbit": 0.0}, "dissociation_energy_of_BMe3(NMe3)⁺_into_these_in_ωB97M-V_eV": 0.25}]}], "notes": ["In ωB97M-V the lowest dissociative ionisation here is e⁻ + BMe3(NMe3) → BMe2(NMe3)⁺ + CH3 + 2 e⁻, at 8.21 eV. It's the lowest in the other methods too."]}, "structures": [{"species": "BMe3(NMe3)", "spin": "singlet", "in_ωB97X-D3(BJ)": {"parts": [{"part": "B", "count": 1, "Hirshfeld_charge_e": 0.05}, {"part": "Me", "count": 3, "distances_Å": {"B–C": 1.627}, "Hirshfeld_charge_e": -0.15}, {"part": "NMe3", "count": 1, "distances_Å": {"B–N": 1.74}, "Hirshfeld_charge_e": 0.39}], "angles_degrees": {"C–B–C": [112], "C–B–N": [107]}, "zero_point_energy_eV": 6.585, "atoms_Å": "B 0.000 0.000 0.000; C 1.625 -0.050 -0.072; H 2.118 0.937 -0.033; H 2.110 -0.693 0.685; H 1.899 -0.485 -1.049; C -0.609 1.144 -0.984; H -0.323 2.182 -0.733; H -0.203 0.961 -1.994; H -1.708 1.120 -1.092; C -0.659 -1.458 -0.295; H -0.175 -2.297 0.235; H -0.531 -1.667 -1.371; H -1.746 -1.530 -0.107; C 0.382 1.589 2.083; N -0.430 0.439 1.628; C -1.858 0.815 1.700; C -0.195 -0.695 2.547; H 1.431 1.284 2.164; H 0.025 1.938 3.066; H 0.302 2.400 1.350; H -2.154 0.976 2.750; H -2.022 1.736 1.130; H -2.465 0.013 1.264; H 0.834 -1.054 2.423; H -0.354 -0.376 3.590; H -0.887 -1.509 2.306"}}, {"species": "BMe3(NMe3)⁺", "spin": "doublet", "⟨S²⟩_in_ωB97M-V": 0.75, "starts_relaxed": {"by the learned potential": 24, "by DFT": 3}, "in_ωB97X-D3(BJ)": {"parts": [{"part": "B", "count": 1, "Hirshfeld_charge_e": 0.16, "Hirshfeld_spin": 0.14}, {"part": "Me", "count": 1, "distances_Å": {"B–C": 2.129}, "Hirshfeld_charge_e": 0.24, "Hirshfeld_spin": 0.69}, {"part": "Me", "count": 2, "distances_Å": {"B–C": 1.578}, "Hirshfeld_charge_e": -0.01, "Hirshfeld_spin": 0.07}, {"part": "NMe3", "count": 1, "distances_Å": {"B–N": 1.61}, "Hirshfeld_charge_e": 0.61, "Hirshfeld_spin": 0.03}], "angles_degrees": {"C–B–C": [97, 121], "C–B–N": [105, 115]}, "zero_point_energy_eV": 6.529, "atoms_Å": "B 0.000 0.000 0.000; C 2.118 0.027 0.213; H 2.312 1.100 0.301; H 2.229 -0.591 1.109; H 2.386 -0.442 -0.736; C -0.111 1.161 -1.063; H 0.040 2.190 -0.708; H 0.569 0.991 -1.910; H -1.129 1.107 -1.495; C -0.138 -1.512 -0.433; H 0.352 -2.253 0.215; H 0.237 -1.655 -1.456; H -1.212 -1.776 -0.459; C 0.099 1.528 2.106; N -0.563 0.350 1.468; C -2.014 0.684 1.263; C -0.483 -0.804 2.414; H 1.123 1.263 2.394; H -0.465 1.808 3.006; H 0.113 2.370 1.406; H -2.490 0.810 2.245; H -2.096 1.614 0.690; H -2.503 -0.133 0.718; H 0.560 -1.123 2.519; H -0.869 -0.490 3.393; H -1.085 -1.635 2.034"}}], "run_times": ["ωB97X-D3(BJ) relaxations of a neutral species, with its vibrations, and its single points in four functionals and with spin–orbit coupling, and its ions at that structure, its Hartree–Fock orbitals and its dipole in small fields, in PySCF, 2 runs (22 to 26 atoms): 697 to 965 s each on 8 vCPUs (AMD EPYC).", "CCSD(T) in a quadruple-zeta basis, in PySCF, 3 runs (26 atoms): 1,959 to 9,680 s each on 32 vCPUs (Intel Xeon).", "search over the ions' shapes, conformers and spins, with the learned potential OrbMol-v2, 5 runs (4 to 26 atoms): 24 to 133 s each on 4 vCPUs (AMD EPYC).", "ωB97X-D3(BJ) relaxations of a cation, with its vibrations, and its single points in four functionals and with spin–orbit coupling, in PySCF, 2 runs (22 to 26 atoms): 508 to 1,296 s each on 8 vCPUs (AMD EPYC).", "ωB97X-D3(BJ) relaxations of an anion, in PySCF, 2 runs (22 to 26 atoms): 114 to 459 s each on 8 vCPUs (AMD EPYC).", "search over shapes, conformers and spins, with the learned potential OrbMol-v2 (22 atoms): 71 s on 4 vCPUs (AMD EPYC).", "CCSD(T) in a quadruple-zeta basis, in PySCF, 3 runs (22 atoms): 569 to 3,321 s each on 16 vCPUs (AMD EPYC).", "ωB97X-D3(BJ) relaxations of a neutral species, with its vibrations, and its single points in four functionals and with spin–orbit coupling, and its ions at that structure, its Hartree–Fock orbitals and its dipole in small fields, in PySCF, 3 runs (4 to 13 atoms): 35 to 304 s each on 4 vCPUs (AMD EPYC).", "CCSD(T) in a quadruple-zeta basis, in PySCF, 3 runs (4 atoms): 9 to 14 s each on 4 vCPUs (AMD EPYC).", "ωB97X-D3(BJ) relaxations of a cation, with its vibrations, and its single points in four functionals and with spin–orbit coupling, in PySCF, 3 runs (4 to 13 atoms): 17 to 470 s each on 4 vCPUs (AMD EPYC).", "ωB97X-D3(BJ) relaxations of an anion, with its vibrations, and its single points in four functionals and with spin–orbit coupling, in PySCF (4 atoms): 29 s on 4 vCPUs (AMD EPYC).", "CCSD(T) in a quadruple-zeta basis, in PySCF, 4 runs (13 atoms): 133 to 281 s each on 8 vCPUs (AMD EPYC, Intel Xeon).", "ωB97X-D3(BJ) relaxations of an anion, in PySCF, 2 runs (13 atoms): 129 to 143 s each on 4 vCPUs (AMD EPYC)."]}